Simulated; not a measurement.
{"material": "amorphous Y₀.₆Hf₀.₄O₁.₇ on GaN", "family": "amorphous insulators on GaN and silicon carbide", "design": {"channel": "GaN", "host": "Y", "guest": "Hf", "share": 0.4, "nitrogen": 0}, "what": "one periodic stack of amorphous Y₀.₆Hf₀.₄O₁.₇ and GaN(0001), with two interfaces", "formula": "Ga120Hf16Y24H18N120O77", "method": "Quenched from the melt with the learned potential PET-MAD, and partly relaxed in r²SCAN with the channel's inner planes held. The barriers use this stack's line-up, HSE06 edges for the channel, and dielectric-dependent PBE0 edges for the vibrating glass. The channel is two mirrored halves, whose backs are capped with hydrogen and face each other across a gap.", "check_against_measurements": {"summary": "Barriers for holes were compared with 18 photoemission values from three groups, mostly of simple oxides on GaN. A change of insulator within one group's values was 0.63 eV off, against 1.03 eV for predicting no change, but among the metal oxides alone it was hardly better than predicting no change. Barriers for electrons failed the same check (1.6 eV off, no better than no change), and oxynitrides, the interface's own dipole and the other properties are unchecked.", "properties": {"barrier for holes": {"bar": "missed, with an error in a change of 0.63 eV, where 0.5 was allowed and predicting no change gives 1.03", "least_change_taken_as_resolved": "0.65 eV"}}, "failed": {"barrier for electrons": "an error in a change of 1.63 eV, against a bar of 0.50 and 1.60 for predicting no change"}}, "known_limit": "Against 12 measured cases on GaN and SiC, ten of this method's conduction edges were within about 0.8 eV, as often high as low. MgO's was about 3 eV too low, and that of an oxide of Al and Ti 1.5 eV too high. So a change in the barrier for electrons between insulators was no better than predicting none.", "caveats": ["By our own rule, a cell is partly crystallised if its cations' strongest Bragg peak is over half a perfect crystal's. Glassy ones have 0.15 to 0.4 of it, and some lie between.", "The hybrid's gaps of these glasses can miss those of real films by about 2 eV either way. Silica's is 9.9 eV against a measured 8.9 (Afanas'ev and Stesmans, 2000), and MgO's barriers on GaN are 2.3 eV for holes and 0.1 for electrons, against a measured 1.2 and 2.8 (Supardan and colleagues, 2019)."], "quench_ps": 13.8, "partly_crystallised": false, "strongest_bragg_peak_of_the_cations": 0.353, "barriers_ev": {"electrons": 1.504, "holes": 1.338}, "r2scan_gap_at_one_k_point_ev": 2.334, "largest_force_left_ev_angstrom": 0.129, "structure_from_learned_potential": {"lattice_angstrom": [[9.567, 5.524, 0.0], [-9.567, 5.524, 0.0], [0.0, 0.0, 45.511]], "sites_fractional": [["Ga", 0.0007, 0.4978, 0.6152], ["Ga", 0.16, 0.8248, 0.6174], ["Ga", 0.0022, 0.9962, 0.6167], ["Ga", 0.1674, 0.3292, 0.6158], ["Ga", 0.3312, 0.6662, 0.6171], ["Ga", 0.3316, 0.1637, 0.6168], ["Ga", 0.4987, 0.4983, 0.6177], ["Ga", 0.6617, 0.8377, 0.617], ["Ga", 0.5019, 0.0092, 0.6166], ["Ga", 0.6713, 0.3413, 0.6166], ["Ga", 0.8311, 0.6711, 0.6156], ["Ga", 0.8334, 0.1664, 0.6165], ["N", 0.1665, 0.6641, 0.6019], ["N", 0.3293, 0.9962, 0.6034], ["N", 0.1667, 0.1645, 0.602], ["N", 0.3333, 0.4999, 0.6031], ["N", 0.4951, 0.837, 0.603], ["N", 0.4999, 0.3325, 0.6032], ["N", 0.6611, 0.6683, 0.6029], ["N", 0.8339, 0.9995, 0.6034], ["N", 0.6697, 0.172, 0.6024], ["N", 0.8365, 0.5051, 0.6021], ["N", 0.9994, 0.832, 0.6015], ["N", 0.0005, 0.3301, 0.6023], ["Ga", 0.167, 0.6668, 0.5594], ["Ga", 0.3325, 0.9991, 0.56], ["Ga", 0.1667, 0.1661, 0.5594], ["Ga", 0.3336, 0.5003, 0.5598], ["Ga", 0.4991, 0.8337, 0.5598], ["Ga", 0.5, 0.3332, 0.5599], ["Ga", 0.6656, 0.6668, 0.5598], ["Ga", 0.8337, 0.9998, 0.5599], ["Ga", 0.6671, 0.1674, 0.5595], ["Ga", 0.8338, 0.5008, 0.5593], ["Ga", 0.0002, 0.8332, 0.5593], ["Ga", 0.0, 0.3326, 0.5594], ["N", 0.0, 0.5, 0.5454], ["N", 0.1667, 0.8333, 0.5454], ["N", 0.0, 0.0, 0.5454], ["N", 0.1667, 0.3333, 0.5454], ["N", 0.3333, 0.6667, 0.5454], ["N", 0.3333, 0.1667, 0.5454], ["N", 0.5, 0.5, 0.5454], ["N", 0.6667, 0.8333, 0.5454], ["N", 0.5, 0.0, 0.5454], ["N", 0.6667, 0.3333, 0.5454], ["N", 0.8333, 0.6667, 0.5454], ["N", 0.8333, 0.1667, 0.5454], ["Ga", 0.0, 0.5, 0.5024], ["Ga", 0.1667, 0.8333, 0.5024], ["Ga", 0.0, 0.0, 0.5024], ["Ga", 0.1667, 0.3333, 0.5024], ["Ga", 0.3333, 0.6667, 0.5024], ["Ga", 0.3333, 0.1667, 0.5024], ["Ga", 0.5, 0.5, 0.5024], ["Ga", 0.6667, 0.8333, 0.5024], ["Ga", 0.5, 0.0, 0.5024], ["Ga", 0.6667, 0.3333, 0.5024], ["Ga", 0.8333, 0.6667, 0.5024], ["Ga", 0.8333, 0.1667, 0.5024], ["N", 0.1667, 0.6667, 0.4883], ["N", 0.3333, 1.0, 0.4883], ["N", 0.1667, 0.1667, 0.4883], ["N", 0.3333, 0.5, 0.4883], ["N", 0.5, 0.8333, 0.4883], ["N", 0.5, 0.3333, 0.4883], ["N", 0.6667, 0.6667, 0.4883], ["N", 0.8333, 1.0, 0.4883], ["N", 0.6667, 0.1667, 0.4883], ["N", 0.8333, 0.5, 0.4883], ["N", 0.0, 0.8333, 0.4883], ["N", 1.0, 0.3333, 0.4883], ["Ga", 0.1667, 0.6667, 0.4453], ["Ga", 0.3333, 1.0, 0.4453], ["Ga", 0.1667, 0.1667, 0.4453], ["Ga", 0.3333, 0.5, 0.4453], ["Ga", 0.5, 0.8333, 0.4453], ["Ga", 0.5, 0.3333, 0.4453], ["Ga", 0.6667, 0.6667, 0.4453], ["Ga", 0.8333, 1.0, 0.4453], ["Ga", 0.6667, 0.1667, 0.4453], ["Ga", 0.8333, 0.5, 0.4453], ["Ga", 0.0, 0.8333, 0.4453], ["Ga", 1.0, 0.3333, 0.4453], ["N", 0.0, 0.5, 0.4312], ["N", 0.1667, 0.8333, 0.4312], ["N", 0.0, 0.0, 0.4312], ["N", 0.1667, 0.3333, 0.4312], ["N", 0.3333, 0.6667, 0.4312], ["N", 0.3333, 0.1667, 0.4312], ["N", 0.5, 0.5, 0.4312], ["N", 0.6667, 0.8333, 0.4312], ["N", 0.5, 0.0, 0.4312], ["N", 0.6667, 0.3333, 0.4312], ["N", 0.8333, 0.6667, 0.4312], ["N", 0.8333, 0.1667, 0.4312], ["Ga", 0.0, 0.5, 0.3882], ["Ga", 0.1667, 0.8333, 0.3882], ["Ga", 0.0, 0.0, 0.3882], ["Ga", 0.1667, 0.3333, 0.3882], ["Ga", 0.3333, 0.6667, 0.3882], ["Ga", 0.3333, 0.1667, 0.3882], ["Ga", 0.5, 0.5, 0.3882], ["Ga", 0.6667, 0.8333, 0.3882], ["Ga", 0.5, 0.0, 0.3882], ["Ga", 0.6667, 0.3333, 0.3882], ["Ga", 0.8333, 0.6667, 0.3882], ["Ga", 0.8333, 0.1667, 0.3882], ["N", 0.1667, 0.6667, 0.3742], ["N", 0.3333, 1.0, 0.3742], ["N", 0.1667, 0.1667, 0.3742], ["N", 0.3333, 0.5, 0.3742], ["N", 0.5, 0.8333, 0.3742], ["N", 0.5, 0.3333, 0.3742], ["N", 0.6667, 0.6667, 0.3742], ["N", 0.8333, 1.0, 0.3742], ["N", 0.6667, 0.1667, 0.3742], ["N", 0.8333, 0.5, 0.3742], ["N", 0.0, 0.8333, 0.3742], ["N", 1.0, 0.3333, 0.3742], ["H", 0.3333, 1.0, 0.3518], ["H", 0.1667, 0.1667, 0.3518], ["H", 0.3333, 0.5, 0.3518], ["H", 0.5, 0.8333, 0.3518], ["H", 0.6667, 0.6667, 0.3518], ["H", 0.6667, 0.1667, 0.3518], ["H", 0.8333, 0.5, 0.3518], ["H", 0.0, 0.8333, 0.3518], ["H", 1.0, 0.3333, 0.3518], ["Ga", 0.0022, 0.4974, 0.9982], ["Ga", 0.1749, 0.8335, 0.9997], ["Ga", 0.0045, 0.997, 0.0007], ["Ga", 0.1674, 0.3338, 0.0083], ["Ga", 0.3373, 0.6688, 0.9995], ["Ga", 0.3394, 0.166, 0.997], ["Ga", 0.497, 0.4971, 0.9992], ["Ga", 0.6755, 0.834, 0.0002], ["Ga", 0.5061, 0.0006, 0.9993], ["Ga", 0.671, 0.3376, 0.9992], ["Ga", 0.8391, 0.6674, 0.0013], ["Ga", 0.8386, 0.1641, 0.0009], ["N", 0.1692, 0.6652, 0.0137], ["N", 0.339, 0.0017, 0.0135], ["N", 0.1725, 0.1673, 0.0131], ["N", 0.3343, 0.5014, 0.0148], ["N", 0.5065, 0.8342, 0.0137], ["N", 0.5009, 0.3316, 0.0134], ["N", 0.6672, 0.6632, 0.0137], ["N", 0.8399, 0.9994, 0.0151], ["N", 0.672, 0.169, 0.0132], ["N", 0.8385, 0.5, 0.0142], ["N", 0.0078, 0.8337, 0.0147], ["N", 0.0002, 0.3317, 0.0155], ["Ga", 0.1666, 0.6663, 0.0565], ["Ga", 0.3342, 0.0003, 0.0565], ["Ga", 0.1678, 0.1647, 0.0575], ["Ga", 0.3357, 0.5025, 0.058], ["Ga", 0.5011, 0.8339, 0.0567], ["Ga", 0.5001, 0.3327, 0.0563], ["Ga", 0.6668, 0.6663, 0.0567], ["Ga", 0.8339, 0.9997, 0.0574], ["Ga", 0.6668, 0.1671, 0.0565], ["Ga", 0.834, 0.4997, 0.0568], ["Ga", 0.0012, 0.8329, 0.0573], ["Ga", 0.9982, 0.3336, 0.0583], ["N", 0.0, 0.5, 0.0711], ["N", 0.1667, 0.8333, 0.0711], ["N", 0.0, 0.0, 0.0711], ["N", 0.1667, 0.3333, 0.0711], ["N", 0.3333, 0.6667, 0.0711], ["N", 0.3333, 0.1667, 0.0711], ["N", 0.5, 0.5, 0.0711], ["N", 0.6667, 0.8333, 0.0711], ["N", 0.5, 0.0, 0.0711], ["N", 0.6667, 0.3333, 0.0711], ["N", 0.8333, 0.6667, 0.0711], ["N", 0.8333, 0.1667, 0.0711], ["Ga", 0.0, 0.5, 0.1141], ["Ga", 0.1667, 0.8333, 0.1141], ["Ga", 0.0, 0.0, 0.1141], ["Ga", 0.1667, 0.3333, 0.1141], ["Ga", 0.3333, 0.6667, 0.1141], ["Ga", 0.3333, 0.1667, 0.1141], ["Ga", 0.5, 0.5, 0.1141], ["Ga", 0.6667, 0.8333, 0.1141], ["Ga", 0.5, 0.0, 0.1141], ["Ga", 0.6667, 0.3333, 0.1141], ["Ga", 0.8333, 0.6667, 0.1141], ["Ga", 0.8333, 0.1667, 0.1141], ["N", 0.1667, 0.6667, 0.1282], ["N", 0.3333, 1.0, 0.1282], ["N", 0.1667, 0.1667, 0.1282], ["N", 0.3333, 0.5, 0.1282], ["N", 0.5, 0.8333, 0.1282], ["N", 0.5, 0.3333, 0.1282], ["N", 0.6667, 0.6667, 0.1282], ["N", 0.8333, 1.0, 0.1282], ["N", 0.6667, 0.1667, 0.1282], ["N", 0.8333, 0.5, 0.1282], ["N", 0.0, 0.8333, 0.1282], ["N", 1.0, 0.3333, 0.1282], ["Ga", 0.1667, 0.6667, 0.1712], ["Ga", 0.3333, 1.0, 0.1712], ["Ga", 0.1667, 0.1667, 0.1712], ["Ga", 0.3333, 0.5, 0.1712], ["Ga", 0.5, 0.8333, 0.1712], ["Ga", 0.5, 0.3333, 0.1712], ["Ga", 0.6667, 0.6667, 0.1712], ["Ga", 0.8333, 1.0, 0.1712], ["Ga", 0.6667, 0.1667, 0.1712], ["Ga", 0.8333, 0.5, 0.1712], ["Ga", 0.0, 0.8333, 0.1712], ["Ga", 1.0, 0.3333, 0.1712], ["N", 0.0, 0.5, 0.1853], ["N", 0.1667, 0.8333, 0.1853], ["N", 0.0, 0.0, 0.1853], ["N", 0.1667, 0.3333, 0.1853], ["N", 0.3333, 0.6667, 0.1853], ["N", 0.3333, 0.1667, 0.1853], ["N", 0.5, 0.5, 0.1853], ["N", 0.6667, 0.8333, 0.1853], ["N", 0.5, 0.0, 0.1853], ["N", 0.6667, 0.3333, 0.1853], ["N", 0.8333, 0.6667, 0.1853], ["N", 0.8333, 0.1667, 0.1853], ["Ga", 0.0, 0.5, 0.2283], ["Ga", 0.1667, 0.8333, 0.2283], ["Ga", 0.0, 0.0, 0.2283], ["Ga", 0.1667, 0.3333, 0.2283], ["Ga", 0.3333, 0.6667, 0.2283], ["Ga", 0.3333, 0.1667, 0.2283], ["Ga", 0.5, 0.5, 0.2283], ["Ga", 0.6667, 0.8333, 0.2283], ["Ga", 0.5, 0.0, 0.2283], ["Ga", 0.6667, 0.3333, 0.2283], ["Ga", 0.8333, 0.6667, 0.2283], ["Ga", 0.8333, 0.1667, 0.2283], ["N", 0.1667, 0.6667, 0.2423], ["N", 0.3333, 1.0, 0.2423], ["N", 0.1667, 0.1667, 0.2423], ["N", 0.3333, 0.5, 0.2423], ["N", 0.5, 0.8333, 0.2423], ["N", 0.5, 0.3333, 0.2423], ["N", 0.6667, 0.6667, 0.2423], ["N", 0.8333, 1.0, 0.2423], ["N", 0.6667, 0.1667, 0.2423], ["N", 0.8333, 0.5, 0.2423], ["N", 0.0, 0.8333, 0.2423], ["N", 1.0, 0.3333, 0.2423], ["H", 0.3333, 1.0, 0.2647], ["H", 0.1667, 0.1667, 0.2647], ["H", 0.3333, 0.5, 0.2647], ["H", 0.5, 0.8333, 0.2647], ["H", 0.6667, 0.6667, 0.2647], ["H", 0.6667, 0.1667, 0.2647], ["H", 0.8333, 0.5, 0.2647], ["H", 0.0, 0.8333, 0.2647], ["H", 1.0, 0.3333, 0.2647], ["O", 0.1338, 0.795, 0.6572], ["Y", 0.6546, 0.6891, 0.681], ["O", 0.9818, 0.7372, 0.8567], ["O", 0.1889, 0.8398, 0.9584], ["O", 0.8385, 0.9085, 0.7138], ["O", 0.7404, 0.5354, 0.8854], ["O", 0.5209, 0.5305, 0.8517], ["O", 0.7055, 0.3649, 0.6568], ["O", 0.0936, 0.0974, 0.7937], ["O", 0.2779, 0.2455, 0.8721], ["O", 0.6161, 0.2659, 0.7663], ["O", 0.0095, 0.1607, 0.8452], ["O", 0.2102, 0.425, 0.8376], ["Hf", 0.3717, 0.0184, 0.9306], ["O", 0.1844, 0.0172, 0.8382], ["Y", 0.2239, 0.8323, 0.8638], ["O", 0.4281, 0.815, 0.8503], ["O", 0.6332, 0.8428, 0.657], ["Y", 0.3855, 0.5926, 0.7465], ["O", 0.1789, 0.1654, 0.7081], ["O", 0.5006, 0.1297, 0.8488], ["Y", 0.2943, 0.3064, 0.9255], ["O", 0.8786, 0.3527, 0.894], ["O", 0.5246, 0.0481, 0.6576], ["Y", 0.971, 0.1096, 0.6858], ["Y", 0.4296, 0.8342, 0.802], ["Hf", 0.6984, 0.2095, 0.6793], ["O", 0.3657, 0.3001, 0.8023], ["O", 0.0221, 0.9942, 0.6568], ["O", 0.2409, 0.4634, 0.9069], ["O", 0.099, 0.5723, 0.7133], ["Hf", 0.9336, 0.5483, 0.8753], ["Hf", 0.7102, 0.9625, 0.7403], ["O", 0.5667, 0.9559, 0.7669], ["Hf", 0.7208, 0.6981, 0.8658], ["O", 0.0119, 0.4874, 0.6558], ["O", 0.1504, 0.6083, 0.877], ["Y", 0.8954, 0.6126, 0.8073], ["O", 0.1845, 0.9556, 0.9049], ["Hf", 0.6363, 0.4175, 0.738], ["O", 0.7048, 0.8548, 0.9599], ["Y", 0.5225, 0.327, 0.8675], ["O", 0.7836, 0.8714, 0.7706], ["Hf", 0.8703, 0.0144, 0.9345], ["O", 0.7484, 0.5826, 0.7689], ["O", 0.8158, 0.6761, 0.6557], ["Y", 0.8582, 0.0166, 0.812], ["Y", 0.5887, 0.0138, 0.8708], ["O", 0.7146, 0.0229, 0.9106], ["Y", 0.5533, 0.5203, 0.8024], ["O", 0.6967, 0.0835, 0.824], ["Y", 0.0347, 0.9981, 0.8747], ["O", 0.3196, 0.6566, 0.6588], ["O", 0.4728, 0.4474, 0.753], ["Y", 0.1471, 0.5304, 0.8027], ["O", 0.6609, 0.3861, 0.8234], ["O", 0.4825, 0.2744, 0.711], ["O", 0.0095, 0.9854, 0.9602], ["O", 0.0155, 0.4706, 0.9597], ["Hf", 0.165, 0.4804, 0.6799], ["O", 0.857, 0.1579, 0.9607], ["O", 0.0125, 0.778, 0.7154], ["O", 0.6248, 0.054, 0.7113], ["Y", 0.1746, 0.9631, 0.6852], ["Hf", 0.1948, 0.9631, 0.7963], ["O", 0.7921, 0.3701, 0.7151], ["Hf", 0.6015, 0.1924, 0.81], ["O", 0.323, 0.1596, 0.6576], ["O", 0.993, 0.531, 0.7684], ["O", 0.4704, 0.4828, 0.9595], ["O", 0.0139, 0.311, 0.7042], ["Y", 0.1686, 0.6094, 0.93], ["O", 0.2818, 0.7113, 0.7646], ["Y", 0.3764, 0.6, 0.8683], ["O", 0.3307, 0.1521, 0.9561], ["Hf", 0.213, 0.2373, 0.8308], ["O", 0.3747, 0.8562, 0.9064], ["O", 0.148, 0.397, 0.7639], ["O", 0.3492, 0.6775, 0.9595], ["O", 0.8287, 0.1658, 0.6582], ["Y", 0.912, 0.5853, 0.6815], ["Hf", 0.858, 0.7681, 0.7444], ["Y", 0.7439, 0.2347, 0.9321], ["O", 0.9641, 0.4868, 0.8332], ["O", 0.8842, 0.8546, 0.909], ["Hf", 0.0152, 0.8183, 0.9359], ["O", 0.4279, 0.6305, 0.7959], ["Hf", 0.9601, 0.3609, 0.7414], ["O", 0.2577, 0.0501, 0.7554], ["Y", 0.2391, 0.2391, 0.7569], ["O", 0.547, 0.767, 0.7186], ["O", 0.8563, 0.1603, 0.7539], ["Y", 0.4616, 0.8552, 0.6832], ["Y", 0.5286, 0.8159, 0.9327], ["O", 0.3041, 0.8793, 0.715], ["O", 0.5751, 0.7126, 0.8946], ["O", 0.5404, 0.1466, 0.9062], ["Y", 0.0536, 0.3293, 0.8777], ["O", 0.0011, 0.655, 0.9145], ["O", 0.4898, 0.3707, 0.9104], ["Y", 0.6581, 0.5222, 0.9356], ["O", 0.3137, 0.4656, 0.7058], ["O", 0.7512, 0.6769, 0.8232], ["Hf", 0.3528, 0.3176, 0.684], ["O", 0.4097, 0.0315, 0.7949], ["O", 0.0352, 0.1567, 0.9088], ["Hf", 0.1381, 0.7261, 0.7411], ["O", 0.1992, 0.782, 0.8142], ["O", 0.0249, 0.7978, 0.773], ["O", 0.4943, 0.4871, 0.6591], ["O", 0.7397, 0.604, 0.7141], ["O", 0.5118, 0.0043, 0.9585], ["O", 0.8167, 0.9025, 0.8531], ["Y", 0.4604, 0.0639, 0.7445], ["O", 0.6827, 0.3592, 0.9589], ["O", 0.1752, 0.3232, 0.6573], ["O", 0.8523, 0.68, 0.961]]}, "structure_after_r2scan": {"lattice_angstrom": [[9.567, 5.524, 0.0], [-9.567, 5.524, 0.0], [0.0, 0.0, 45.511]], "sites_fractional": [["Ga", 0.9984, 0.5, 0.6152], ["Ga", 0.1692, 0.8311, 0.617], ["Ga", 0.0009, 0.9957, 0.617], ["Ga", 0.1648, 0.329, 0.6156], ["Ga", 0.3284, 0.6635, 0.6168], ["Ga", 0.33, 0.1637, 0.6169], ["Ga", 0.4967, 0.4976, 0.6179], ["Ga", 0.6587, 0.8377, 0.6171], ["Ga", 0.5004, 0.0093, 0.6155], ["Ga", 0.6694, 0.3402, 0.6165], ["Ga", 0.8304, 0.671, 0.6164], ["Ga", 0.8323, 0.1661, 0.616], ["N", 0.1653, 0.6645, 0.6017], ["N", 0.332, 0.0015, 0.6019], ["N", 0.1647, 0.1642, 0.602], ["N", 0.3317, 0.4985, 0.6029], ["N", 0.4921, 0.8359, 0.6026], ["N", 0.4986, 0.3327, 0.6033], ["N", 0.6602, 0.6685, 0.6033], ["N", 0.8325, 0.9986, 0.6033], ["N", 0.6696, 0.1725, 0.602], ["N", 0.8338, 0.5051, 0.6021], ["N", 0.0014, 0.8314, 0.6024], ["N", 0.999, 0.3318, 0.6024], ["Ga", 0.1668, 0.6669, 0.5594], ["Ga", 0.3329, 0.0002, 0.5595], ["Ga", 0.1664, 0.1661, 0.5595], ["Ga", 0.3336, 0.5001, 0.5598], ["Ga", 0.4986, 0.8335, 0.5597], ["Ga", 0.4997, 0.3333, 0.56], ["Ga", 0.6655, 0.6668, 0.5601], ["Ga", 0.8335, 0.9996, 0.56], ["Ga", 0.6672, 0.1677, 0.5593], ["Ga", 0.8335, 0.501, 0.5594], ["Ga", 0.0004, 0.833, 0.5598], ["Ga", 0.0, 0.3331, 0.5594], ["N", 0.0, 0.5, 0.5454], ["N", 0.1667, 0.8333, 0.5454], ["N", 0.0, 0.0, 0.5454], ["N", 0.1667, 0.3333, 0.5454], ["N", 0.3333, 0.6667, 0.5454], ["N", 0.3333, 0.1667, 0.5454], ["N", 0.5, 0.5, 0.5454], ["N", 0.6667, 0.8333, 0.5454], ["N", 0.5, 0.0, 0.5454], ["N", 0.6667, 0.3333, 0.5454], ["N", 0.8333, 0.6667, 0.5454], ["N", 0.8333, 0.1667, 0.5454], ["Ga", 0.0, 0.5, 0.5024], ["Ga", 0.1667, 0.8333, 0.5024], ["Ga", 0.0, 0.0, 0.5024], ["Ga", 0.1667, 0.3333, 0.5024], ["Ga", 0.3333, 0.6667, 0.5024], ["Ga", 0.3333, 0.1667, 0.5024], ["Ga", 0.5, 0.5, 0.5024], ["Ga", 0.6667, 0.8333, 0.5024], ["Ga", 0.5, 0.0, 0.5024], ["Ga", 0.6667, 0.3333, 0.5024], ["Ga", 0.8333, 0.6667, 0.5024], ["Ga", 0.8333, 0.1667, 0.5024], ["N", 0.1667, 0.6667, 0.4883], ["N", 0.3333, 1.0, 0.4883], ["N", 0.1667, 0.1667, 0.4883], ["N", 0.3333, 0.5, 0.4883], ["N", 0.5, 0.8333, 0.4883], ["N", 0.5, 0.3333, 0.4883], ["N", 0.6667, 0.6667, 0.4883], ["N", 0.8333, 1.0, 0.4883], ["N", 0.6667, 0.1667, 0.4883], ["N", 0.8333, 0.5, 0.4883], ["N", 0.0, 0.8333, 0.4883], ["N", 1.0, 0.3333, 0.4883], ["Ga", 0.1667, 0.6667, 0.4453], ["Ga", 0.3333, 1.0, 0.4453], ["Ga", 0.1667, 0.1667, 0.4453], ["Ga", 0.3333, 0.5, 0.4453], ["Ga", 0.5, 0.8333, 0.4453], ["Ga", 0.5, 0.3333, 0.4453], ["Ga", 0.6667, 0.6667, 0.4453], ["Ga", 0.8333, 1.0, 0.4453], ["Ga", 0.6667, 0.1667, 0.4453], ["Ga", 0.8333, 0.5, 0.4453], ["Ga", 0.0, 0.8333, 0.4453], ["Ga", 1.0, 0.3333, 0.4453], ["N", 0.0, 0.5, 0.4312], ["N", 0.1667, 0.8333, 0.4312], ["N", 0.0, 0.0, 0.4312], ["N", 0.1667, 0.3333, 0.4312], ["N", 0.3333, 0.6667, 0.4312], ["N", 0.3333, 0.1667, 0.4312], ["N", 0.5, 0.5, 0.4312], ["N", 0.6667, 0.8333, 0.4312], ["N", 0.5, 0.0, 0.4312], ["N", 0.6667, 0.3333, 0.4312], ["N", 0.8333, 0.6667, 0.4312], ["N", 0.8333, 0.1667, 0.4312], ["Ga", 0.0, 0.5, 0.3882], ["Ga", 0.1667, 0.8333, 0.3882], ["Ga", 0.0, 0.0, 0.3882], ["Ga", 0.1667, 0.3333, 0.3882], ["Ga", 0.3333, 0.6667, 0.3882], ["Ga", 0.3333, 0.1667, 0.3882], ["Ga", 0.5, 0.5, 0.3882], ["Ga", 0.6667, 0.8333, 0.3882], ["Ga", 0.5, 0.0, 0.3882], ["Ga", 0.6667, 0.3333, 0.3882], ["Ga", 0.8333, 0.6667, 0.3882], ["Ga", 0.8333, 0.1667, 0.3882], ["N", 0.1667, 0.6667, 0.3742], ["N", 0.3333, 1.0, 0.3742], ["N", 0.1667, 0.1667, 0.3742], ["N", 0.3333, 0.5, 0.3742], ["N", 0.5, 0.8333, 0.3742], ["N", 0.5, 0.3333, 0.3742], ["N", 0.6667, 0.6667, 0.3742], ["N", 0.8333, 1.0, 0.3742], ["N", 0.6667, 0.1667, 0.3742], ["N", 0.8333, 0.5, 0.3742], ["N", 0.0, 0.8333, 0.3742], ["N", 1.0, 0.3333, 0.3742], ["H", 0.3333, 1.0, 0.3518], ["H", 0.1667, 0.1667, 0.3518], ["H", 0.3333, 0.5, 0.3518], ["H", 0.5, 0.8333, 0.3518], ["H", 0.6667, 0.6667, 0.3518], ["H", 0.6667, 0.1667, 0.3518], ["H", 0.8333, 0.5, 0.3518], ["H", 0.0, 0.8333, 0.3518], ["H", 1.0, 0.3333, 0.3518], ["Ga", 0.9999, 0.4973, 0.9984], ["Ga", 0.1704, 0.8324, 0.9996], ["Ga", 0.0009, 0.9965, 0.0003], ["Ga", 0.1655, 0.3342, 0.008], ["Ga", 0.3333, 0.6677, 0.9995], ["Ga", 0.3362, 0.1655, 0.9967], ["Ga", 0.4941, 0.4967, 0.9991], ["Ga", 0.6712, 0.8329, 0.0001], ["Ga", 0.5023, 0.9997, 0.9991], ["Ga", 0.6681, 0.3365, 0.9992], ["Ga", 0.8346, 0.6658, 0.001], ["Ga", 0.8357, 0.164, 0.0005], ["N", 0.1666, 0.6654, 0.0139], ["N", 0.3357, 0.0009, 0.0133], ["N", 0.1694, 0.1666, 0.013], ["N", 0.3324, 0.5015, 0.0149], ["N", 0.5032, 0.8338, 0.0136], ["N", 0.4981, 0.331, 0.0133], ["N", 0.6644, 0.663, 0.0138], ["N", 0.8368, 0.9989, 0.0149], ["N", 0.669, 0.1679, 0.0131], ["N", 0.8355, 0.4995, 0.0141], ["N", 0.0038, 0.8328, 0.0144], ["N", 0.9979, 0.3309, 0.0154], ["Ga", 0.1664, 0.6665, 0.0565], ["Ga", 0.3338, 0.0002, 0.0563], ["Ga", 0.1675, 0.1647, 0.0572], ["Ga", 0.3354, 0.5025, 0.0579], ["Ga", 0.5007, 0.8339, 0.0565], ["Ga", 0.4997, 0.3327, 0.0562], ["Ga", 0.6664, 0.6662, 0.0566], ["Ga", 0.8335, 0.9997, 0.0572], ["Ga", 0.6664, 0.1669, 0.0563], ["Ga", 0.8336, 0.4998, 0.0567], ["Ga", 0.0007, 0.8327, 0.057], ["Ga", 0.9978, 0.3334, 0.058], ["N", 0.0, 0.5, 0.0711], ["N", 0.1667, 0.8333, 0.0711], ["N", 0.0, 0.0, 0.0711], ["N", 0.1667, 0.3333, 0.0711], ["N", 0.3333, 0.6667, 0.0711], ["N", 0.3333, 0.1667, 0.0711], ["N", 0.5, 0.5, 0.0711], ["N", 0.6667, 0.8333, 0.0711], ["N", 0.5, 0.0, 0.0711], ["N", 0.6667, 0.3333, 0.0711], ["N", 0.8333, 0.6667, 0.0711], ["N", 0.8333, 0.1667, 0.0711], ["Ga", 0.0, 0.5, 0.1141], ["Ga", 0.1667, 0.8333, 0.1141], ["Ga", 0.0, 0.0, 0.1141], ["Ga", 0.1667, 0.3333, 0.1141], ["Ga", 0.3333, 0.6667, 0.1141], ["Ga", 0.3333, 0.1667, 0.1141], ["Ga", 0.5, 0.5, 0.1141], ["Ga", 0.6667, 0.8333, 0.1141], ["Ga", 0.5, 0.0, 0.1141], ["Ga", 0.6667, 0.3333, 0.1141], ["Ga", 0.8333, 0.6667, 0.1141], ["Ga", 0.8333, 0.1667, 0.1141], ["N", 0.1667, 0.6667, 0.1282], ["N", 0.3333, 1.0, 0.1282], ["N", 0.1667, 0.1667, 0.1282], ["N", 0.3333, 0.5, 0.1282], ["N", 0.5, 0.8333, 0.1282], ["N", 0.5, 0.3333, 0.1282], ["N", 0.6667, 0.6667, 0.1282], ["N", 0.8333, 1.0, 0.1282], ["N", 0.6667, 0.1667, 0.1282], ["N", 0.8333, 0.5, 0.1282], ["N", 0.0, 0.8333, 0.1282], ["N", 1.0, 0.3333, 0.1282], ["Ga", 0.1667, 0.6667, 0.1712], ["Ga", 0.3333, 1.0, 0.1712], ["Ga", 0.1667, 0.1667, 0.1712], ["Ga", 0.3333, 0.5, 0.1712], ["Ga", 0.5, 0.8333, 0.1712], ["Ga", 0.5, 0.3333, 0.1712], ["Ga", 0.6667, 0.6667, 0.1712], ["Ga", 0.8333, 1.0, 0.1712], ["Ga", 0.6667, 0.1667, 0.1712], ["Ga", 0.8333, 0.5, 0.1712], ["Ga", 0.0, 0.8333, 0.1712], ["Ga", 1.0, 0.3333, 0.1712], ["N", 0.0, 0.5, 0.1853], ["N", 0.1667, 0.8333, 0.1853], ["N", 0.0, 0.0, 0.1853], ["N", 0.1667, 0.3333, 0.1853], ["N", 0.3333, 0.6667, 0.1853], ["N", 0.3333, 0.1667, 0.1853], ["N", 0.5, 0.5, 0.1853], ["N", 0.6667, 0.8333, 0.1853], ["N", 0.5, 0.0, 0.1853], ["N", 0.6667, 0.3333, 0.1853], ["N", 0.8333, 0.6667, 0.1853], ["N", 0.8333, 0.1667, 0.1853], ["Ga", 0.0, 0.5, 0.2283], ["Ga", 0.1667, 0.8333, 0.2283], ["Ga", 0.0, 0.0, 0.2283], ["Ga", 0.1667, 0.3333, 0.2283], ["Ga", 0.3333, 0.6667, 0.2283], ["Ga", 0.3333, 0.1667, 0.2283], ["Ga", 0.5, 0.5, 0.2283], ["Ga", 0.6667, 0.8333, 0.2283], ["Ga", 0.5, 0.0, 0.2283], ["Ga", 0.6667, 0.3333, 0.2283], ["Ga", 0.8333, 0.6667, 0.2283], ["Ga", 0.8333, 0.1667, 0.2283], ["N", 0.1667, 0.6667, 0.2423], ["N", 0.3333, 1.0, 0.2423], ["N", 0.1667, 0.1667, 0.2423], ["N", 0.3333, 0.5, 0.2423], ["N", 0.5, 0.8333, 0.2423], ["N", 0.5, 0.3333, 0.2423], ["N", 0.6667, 0.6667, 0.2423], ["N", 0.8333, 1.0, 0.2423], ["N", 0.6667, 0.1667, 0.2423], ["N", 0.8333, 0.5, 0.2423], ["N", 0.0, 0.8333, 0.2423], ["N", 1.0, 0.3333, 0.2423], ["H", 0.3333, 1.0, 0.2647], ["H", 0.1667, 0.1667, 0.2647], ["H", 0.3333, 0.5, 0.2647], ["H", 0.5, 0.8333, 0.2647], ["H", 0.6667, 0.6667, 0.2647], ["H", 0.6667, 0.1667, 0.2647], ["H", 0.8333, 0.5, 0.2647], ["H", 0.0, 0.8333, 0.2647], ["H", 1.0, 0.3333, 0.2647], ["O", 0.1992, 0.8363, 0.6564], ["Y", 0.6423, 0.6902, 0.6811], ["O", 0.9598, 0.7268, 0.8565], ["O", 0.1759, 0.8351, 0.9583], ["O", 0.8182, 0.8964, 0.7129], ["O", 0.7224, 0.5274, 0.8853], ["O", 0.5052, 0.5247, 0.8518], ["O", 0.6984, 0.3586, 0.657], ["O", 0.077, 0.0935, 0.7932], ["O", 0.2595, 0.2399, 0.8718], ["O", 0.5998, 0.2589, 0.7662], ["O", 0.9908, 0.1539, 0.845], ["O", 0.1929, 0.4181, 0.8374], ["Hf", 0.3554, 0.0091, 0.9306], ["O", 0.1641, 0.0103, 0.8379], ["Y", 0.2048, 0.8234, 0.8641], ["O", 0.4095, 0.8116, 0.8506], ["O", 0.6215, 0.8412, 0.6564], ["Y", 0.3682, 0.5898, 0.7464], ["O", 0.1632, 0.1603, 0.7077], ["O", 0.4866, 0.1262, 0.8485], ["Y", 0.2759, 0.2964, 0.9243], ["O", 0.8584, 0.3426, 0.8936], ["O", 0.5211, 0.0487, 0.6561], ["Y", 0.9568, 0.1013, 0.6864], ["Y", 0.4109, 0.8291, 0.8021], ["Hf", 0.6884, 0.1988, 0.6788], ["O", 0.3509, 0.2921, 0.8029], ["O", 0.0109, 0.987, 0.6571], ["O", 0.2288, 0.4587, 0.9063], ["O", 0.0834, 0.5636, 0.7135], ["Hf", 0.9156, 0.5391, 0.8752], ["Hf", 0.6878, 0.9515, 0.7392], ["O", 0.5451, 0.9433, 0.7658], ["Hf", 0.7058, 0.6924, 0.8657], ["O", 0.005, 0.4971, 0.6558], ["O", 0.1315, 0.5974, 0.8764], ["Y", 0.8747, 0.6037, 0.8076], ["O", 0.1697, 0.9509, 0.9046], ["Hf", 0.6158, 0.4109, 0.7389], ["O", 0.6927, 0.8512, 0.9598], ["Y", 0.5049, 0.3228, 0.867], ["O", 0.7639, 0.8635, 0.7696], ["Hf", 0.857, 0.0092, 0.9343], ["O", 0.7301, 0.5764, 0.7689], ["O", 0.8107, 0.6715, 0.6565], ["Y", 0.84, 0.0064, 0.8118], ["Y", 0.5765, 0.0086, 0.8699], ["O", 0.6998, 0.0145, 0.9105], ["Y", 0.5343, 0.5162, 0.8025], ["O", 0.6777, 0.0751, 0.8228], ["Y", 0.0185, 0.9938, 0.8746], ["O", 0.3104, 0.645, 0.6582], ["O", 0.4551, 0.4449, 0.7539], ["Y", 0.1302, 0.5238, 0.8024], ["O", 0.6467, 0.3846, 0.8227], ["O", 0.4602, 0.27, 0.7123], ["O", 0.9979, 0.9815, 0.9599], ["O", 0.0121, 0.4718, 0.96], ["Hf", 0.1513, 0.4759, 0.6799], ["O", 0.8464, 0.1546, 0.9603], ["O", 0.9933, 0.7656, 0.7147], ["O", 0.6042, 0.0462, 0.7105], ["Y", 0.1618, 0.9581, 0.6863], ["Hf", 0.1774, 0.9574, 0.7962], ["O", 0.7733, 0.3625, 0.715], ["Hf", 0.5849, 0.1887, 0.81], ["O", 0.3129, 0.1596, 0.6574], ["O", 0.9737, 0.5236, 0.7682], ["O", 0.4648, 0.4814, 0.9596], ["O", 0.9936, 0.3044, 0.703], ["Y", 0.1597, 0.6081, 0.9295], ["O", 0.2611, 0.7027, 0.7653], ["Y", 0.3602, 0.595, 0.8678], ["O", 0.3195, 0.146, 0.9561], ["Hf", 0.1941, 0.2305, 0.8303], ["O", 0.3506, 0.8402, 0.9078], ["O", 0.1301, 0.3899, 0.7634], ["O", 0.3389, 0.6738, 0.9597], ["O", 0.8216, 0.1606, 0.6575], ["Y", 0.8778, 0.558, 0.6839], ["Hf", 0.8399, 0.7599, 0.7444], ["Y", 0.7221, 0.2199, 0.9317], ["O", 0.9464, 0.4786, 0.833], ["O", 0.8699, 0.8487, 0.909], ["Hf", 0.0015, 0.8125, 0.9356], ["O", 0.4061, 0.6242, 0.7969], ["Hf", 0.9446, 0.3533, 0.741], ["O", 0.2396, 0.0439, 0.7551], ["Y", 0.2256, 0.2351, 0.7564], ["O", 0.5254, 0.7607, 0.7171], ["O", 0.8375, 0.1511, 0.7517], ["Y", 0.4314, 0.8506, 0.6813], ["Y", 0.5159, 0.8091, 0.9323], ["O", 0.2863, 0.8714, 0.7163], ["O", 0.5597, 0.7098, 0.8936], ["O", 0.5224, 0.1317, 0.9054], ["Y", 0.0383, 0.3252, 0.8773], ["O", 0.989, 0.6511, 0.9138], ["O", 0.4733, 0.3574, 0.9106], ["Y", 0.6454, 0.5106, 0.9352], ["O", 0.2969, 0.4596, 0.7062], ["O", 0.7336, 0.6761, 0.8227], ["Hf", 0.3383, 0.3144, 0.6838], ["O", 0.3928, 0.0266, 0.7947], ["O", 0.0211, 0.1519, 0.9085], ["Hf", 0.1177, 0.7162, 0.7413], ["O", 0.1811, 0.7774, 0.8144], ["O", 0.0066, 0.792, 0.7728], ["O", 0.4848, 0.4839, 0.6592], ["O", 0.7182, 0.5941, 0.7142], ["O", 0.5026, 0.0025, 0.9582], ["O", 0.7989, 0.8977, 0.8535], ["Y", 0.4427, 0.0571, 0.7444], ["O", 0.6724, 0.3516, 0.9588], ["O", 0.1633, 0.3206, 0.657], ["O", 0.8395, 0.6737, 0.9607]]}, "definitions": "The barrier for holes is the channel's valence edge less the insulator's, and that for electrons is the insulator's conduction edge less the channel's. By our own rule, the glass's valence edge passes over one filled level for every 20 anions, which in oxides usually puts it 0.2 to 0.7 eV under the highest, and with nitrogen can put it further. Its conduction edge passes over up to as many empty levels that are spread over fewer than ten atoms.", "run_times": ["r²SCAN and HSE06 on the channel's crystal (4 atoms): 11 s on 16 vCPUs (Intel Xeon).", "melt, quench and vibrations of the glass with PET-MAD, 6 runs (100 atoms): 817 to 2,435 s each on 4 vCPUs (AMD EPYC, Intel Xeon).", "r²SCAN relaxation of the glass in the DFT code, 6 runs (100 atoms): 162 to 617 s each on 16 vCPUs (AMD EPYC, Intel Xeon).", "levels of the glass in the DFT code, once with HSE06 and twice with dielectric-dependent PBE0, 6 runs (100 atoms): 438 to 1,400 s each on 16 vCPUs (AMD EPYC, Intel Xeon).", "melt and quench of the insulator on the channel with PET-MAD, 10 runs (285 atoms): 632 to 1,278 s each on 16 vCPUs (AMD EPYC, Intel Xeon).", "r²SCAN relaxation of the stack in the DFT code, 10 runs (375 atoms): 491 to 1,582 s each on 16 vCPUs (AMD EPYC, Intel Xeon)."]}